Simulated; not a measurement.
{"formula": "NaBaFe2F9", "space_group": "P2_1/c", "property": "magnetic ground state among collinear orders", "method": {"name": "r²SCAN+U (U = 2.5 eV on Fe)", "program": "dft", "known_error": "On oxides and halides with a U in our tests, it told rightly whether a magnet has a net moment or is an antiferromagnet in 158 of 184, missed measured ordered moments by 0.3 μB on average, and gave an order to 10 of 11 that really have none. Its competing phases and elements may have used any of our builds. Put on one zero, their energies agreed within 0.13 meV per atom in nine of ten, but about one magnetic run in fifty ended in another state."}, "notes": ["The moments are spins alone, and a site's is that within a sphere whose radius is about 0.4 of its atom's shortest bond.", "A label such as Fe1 counts that element's sites, in the structure's order.", "In our tests on five chlorides and bromides, the gap in r²SCAN with a U was up to 1.5 eV too narrow. We have tested no fluoride, whose gap may be several eV too narrow."], "caution": "Some of these results are doubtful; see the notes after them.", "values": {"magnetic_order": "antiferromagnetic", "kind_of_order_is_decided_in_this_method": true, "net_moment_μB_per_formula_unit": 0.0, "site_moments_μB": {"Fe1": [4.03, -4.03], "Fe2": [4.02, -4.02], "F2": [0.11, -0.11], "F3": [0.11, -0.11], "F4": [0.12, -0.12], "F5": [0.12, -0.12], "F7": [0.12, -0.12], "F8": [0.11, -0.11]}, "list_of_orders": [{"order": "the ground state's order (spins opposed in all of the Fe1–Fe2 pairs at 3.68 Å, all at 3.71 Å, all at 3.73 Å, none of the Fe2–Fe2 pairs at 5.09 Å and none of the Fe1–Fe2 pairs at 5.33 Å)", "energy_meV_per_magnetic_atom": -40}, {"order": "spins opposed in all of the Fe1–Fe2 pairs at 3.68 Å, all at 3.71 Å, all at 3.73 Å, none of the Fe2–Fe2 pairs at 5.09 Å and half of the Fe1–Fe2 pairs at 5.33 Å", "energy_meV_per_magnetic_atom": -39}, {"order": "spins opposed in all of the Fe1–Fe2 pairs at 3.68 Å, all at 3.71 Å, all at 3.73 Å, none of the Fe2–Fe2 pairs at 5.09 Å and all of the Fe1–Fe2 pairs at 5.33 Å", "energy_meV_per_magnetic_atom": -39}, {"order": "parallel spins", "energy_meV_per_magnetic_atom": 0}]}, "structure": {"cell": {"a": 5.458, "b": 17.478, "c": 8.951, "beta": 125.17}, "sites": [["Na", "4e", 0.0302, 0.0383, 0.2946], ["Ba", "4e", 0.1559, 0.7138, 0.9358], ["Fe", "4e", 0.3132, 0.1236, 0.0915], ["Fe", "4e", 0.49, 0.5811, 0.7329], ["F", "4e", 0.0867, 0.5764, 0.4984], ["F", "4e", 0.1123, 0.0825, 0.5525], ["F", "4e", 0.1147, 0.208, 0.9322], ["F", "4e", 0.2859, 0.1644, 0.2783], ["F", "4e", 0.2988, 0.6652, 0.2988], ["F", "4e", 0.3249, 0.0683, 0.9042], ["F", "4e", 0.3118, 0.5792, 0.8609], ["F", "4e", 0.4915, 0.1889, 0.7805], ["F", "4e", 0.4979, 0.0314, 0.2414]], "relaxed_in": "r²SCAN+U (U = 2.5 eV on Fe)", "starting_structure": "a measured one from the Crystallography Open Database"}, "ground_state": {"method": "r²SCAN+U", "program": "dft", "energy_above_hull_meV_per_atom": 0}, "notes_on_the_results": {"notes": ["By their coarse meshes of k-points, the list's energies can be several meV off.", "Spins are opposed in all of the Fe1–Fe2 pairs at 3.68 Å and in all at 3.71 Å. The pairs that F bridges at over 140° are Fe–F–Fe at 3.73 Å (143°), all opposed.", "This is the lowest state found from 53 collinear starts. The list's distances and energies, per Fe, are from rougher runs with fewer k-points, on the structure relaxed from parallel spins. With the two compared states relaxed and with the full k-points, this state lies 41 meV per Fe below parallel spins. The list leaves out further states, from −32 up."]}}